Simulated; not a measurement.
{"formula": "Zn4B6O13", "space_group": "I-43m", "property": "elastic stiffness", "method": {"name": "r²SCAN, from the stresses under strains of about 1% with the atoms relaxed, at 0 K", "program": "dft", "known_error": "In our tests of r²SCAN on semiconductors and insulators without moments, the bulk modulus was typically 6% from the measured one (167 crystals), and the shear modulus 4%, mostly too high (57)."}, "notes": ["The constants are the independent ones, in Voigt's notation.", "The first three moduli are a polycrystal's, as Hill's means of Reuss's and Voigt's bounds, and they give the sound speeds and the Debye temperature. The hydrostatic bulk modulus is a single crystal's, in the limit of zero pressure. The minimum conductivity is Cahill's estimate of what vibrations alone would carry in the same solid fully disordered, at high temperature, and isn't the crystal's.", "An elastically stable crystal can still have unstable vibrations.", "The remaining notes are on the crystal's structure and ground state.", "The gap in r²SCAN is typically 20 to 30% too narrow, by our tests."], "structure": {"cell": {"a": 7.463}, "sites": [["Zn", "8c", 0.1527, 0.1527, 0.1527], ["B", "12d", 0.25, 0.5, 0], ["O", "2a", 0, 0, 0], ["O", "24g", 0.14, 0.14, 0.4151]], "relaxed_in": "r²SCAN", "starting_structure": "a measured one from the Crystallography Open Database"}, "values": {"bulk_modulus_GPa": 201, "shear_modulus_GPa": 95.2, "young_modulus_GPa": 247, "poisson_ratio": 0.3, "elastically_stable": true, "elastic_constants_GPa": {"C11": 315, "C12": 144, "C44": 102}, "density_g_per_cm3": 4.27, "hydrostatic_bulk_modulus_GPa": 201, "bulk_modulus_bounds_GPa": [201, 201], "shear_modulus_bounds_GPa": [94.8, 95.5], "universal_anisotropy_index": 0.04, "bulk_over_shear_modulus": 2.11, "young_moduli_along_x_y_z_GPa": [225, 225, 225], "linear_compressibilities_along_x_y_z_per_TPa": [1.66, 1.66, 1.66], "longitudinal_sound_speed_km_per_s": 8.76, "transverse_sound_speed_km_per_s": 4.72, "mean_sound_speed_km_per_s": 5.27, "debye_temperature_K": 753, "minimum_lattice_thermal_conductivity_W_per_m_K": 2.3}, "measured": ["Measured: C11 312.2 GPa (ultrasonic resonance).", "Measured: C12 137.6 GPa (ultrasonic resonance).", "Measured: C44 102.3 GPa (ultrasonic resonance).", "Measured: bulk modulus 196 GPa (from ultrasonic elastic constants)."], "ground_state": {"method": "r²SCAN", "program": "dft", "energy_above_hull_meV_per_atom": 0, "magnetic_order": "none"}, "run_times": {"this_property": ["r²SCAN relaxation in a fixed cell for the elastic constants, 3 runs (23 atoms, 5×5×5 k-mesh): from 11 s (2 steps) to 39 s (6 steps) on 16 vCPUs (AMD EPYC), summing to 75 s."]}}